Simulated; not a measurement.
{"formula": "BaSe2", "space_group": "I4_1/amd", "property": "refractive index and optical absorption", "method": {"name": "r²SCAN+rVV10 by independent particles, moved to HSE06's gap, without excitons, local fields, phonons or spin–orbit coupling", "program": "dft", "known_error": "In our tests on 54 crystals with direct gaps over 1.2 eV, it missed the refractive index measured below the gap by 3% on average, while Abbe numbers were about a quarter too high, and absorption near the edge was often only half the measured."}, "notes": ["Local fields would lower the index and the absorption most for light polarised perpendicular to its layers. In our tests on four layered semiconductors, that index less the one within the layers was 0.2 to 0.6 too high, so a large birefringence may be half the real one, and a small one many times too small or of the wrong sign.", "The onsets share the error of HSE06's gap. In our tests on 150 semiconductors to which it gave 1 to 4 eV, HSE06 missed the measured gap by 0.3 eV on average, and was up to about 1 eV too narrow in ionic ones.", "Coordinates of k are in the reciprocal axes of the conventional cell."], "caution": "Some of these results are doubtful; see the notes after them.", "values": {"refractive_index_at_long_wavelengths": 2.45, "electronic_permittivity": 6.0, "refractive_index_at_589_nm": 2.83, "refractive_index_at_589_nm_by_polarisation": {"across c": 2.62, "along c": 3.22}, "birefringence_at_long_wavelengths": 0.556, "birefringence_at_589_nm": 0.6, "abbe_number": null, "onset_of_direct_absorption_at_1_per_μm_eV": 2.11, "onset_above_band_gap_eV": 0.58, "onset_of_direct_absorption_at_10_per_μm_eV": 3.0, "direct_absorption_at_589_nm_per_μm": 0.86, "efficiency_of_an_ideal_solar_cell_0.5_μm_thick_by_direct_absorption_percent": 13.4}, "structure": {"origin_choice": 2, "cell": {"a": 4.408, "c": 20.291}, "sites": [["Ba", "4a", 0, 0.75, 0.125], ["Se", "8e", 0, 0.25, 0.3151]], "relaxed_in": "r²SCAN+rVV10", "starting_structure": "a calculated one from the Alexandria database"}, "ground_state": {"method": "r²SCAN+rVV10", "program": "dft", "energy_above_hull_meV_per_atom": 63, "magnetic_order": "none"}, "notes_on_the_results": {"notes": ["Every transition is moved up by 0.60 eV, which makes the least direct gap 2.10 eV, as in HSE06. The band gap in HSE06 is 1.53 eV, and without phonons nothing is absorbed between the two.", "The transition across r²SCAN+rVV10's least direct gap, at a point near k = (0, 0, 0.18), is weak: its Kane energy 2|p|²/m is 0.76 eV, as a mean over polarisations (1.1 across c and 0.00 along c). That is summed over the 2 transitions within about 0.03 eV of the lowest. The first transition at that point whose mean Kane energy is 1 eV or more lies 2.31 eV higher.", "Some polarisation reaches 1 per μm at 2.10 eV, and at 2.46 eV all of them do, a spread of 0.36 eV. By axis, it is first reached at 2.10 eV across c and 2.46 eV along c.", "Up to 9 eV, the mean ε₂, smoothed by 0.1 eV, has 6 peaks, of which the lowest in energy and the most prominent are 1.6 at 2.5 eV, 5.6 at 3.2 eV, 5.9 at 4.6 eV and 7.7 at 6.0 eV.", "Light of 589 nm lies above the direct gap, so the index there is the real part of a complex one, which we haven't tested and which can change fast with the wavelength. The mean index rises by 0.1352 from 656 to 486 nm, for an Abbe number of 13.6, which doesn't count, since the crystal absorbs at or near those wavelengths.", "Sunlight (AM1.5G) offers 28.0 mA/cm² above the band gap of 1.53 eV, of which a film 500 nm thick on a mirror, with no reflection at its front, absorbs 12.1 by direct transitions. With only the radiative loss of a perfect absorber with that gap, a film's efficiency would be 13.4%. With so indirect a gap a real film also absorbs with a phonon's help, as silicon does, and could be far more efficient.", "The remaining notes are on the crystal's structure and ground state.", "Another structure of this formula, a measured one (COD 7221479) in space group C2/c, lies 52 meV per atom below the crystal.", "At its size, the gap in r²SCAN+rVV10 is typically 20 to 40% too narrow, by our tests, and can be under half the real one."]}, "run_times": {"this_property": ["HSE06 single point with band energies (6 atoms, 72 k-points, bands at 3 k-points): 12 s on 16 vCPUs (AMD EPYC).", "r²SCAN+rVV10 single point with independent-particle optics (6 atoms, 243 k-points, 87 bands, k·p interpolation between the k-points): 51 s on 4 vCPUs (Intel Xeon).", "r²SCAN+rVV10 single point with independent-particle optics (6 atoms, 243 k-points, 1 k-point for the optics, 21 empty bands): 26 s on 4 vCPUs (Intel Xeon).", "Together these used 8.3 vCPU-minutes."]}}